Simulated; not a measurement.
{"subject": "A step of wet etching: the Si–Ge bond of SiH₂(GeH₃)–GeH₃, attacked in water by water, helped by NH₃, with 3 further water molecules", "context": "The cluster is a free molecule that stands for one site of SiGe, with no lattice to hold it. The etchant is met in ammonia and the SC-1 clean. Clusters and etchants are crossed systematically, so this needn't be a workable etch, and one step's rate isn't a film's etch rate.", "cluster_smiles": "[GeH3][SiH2:1][GeH3:2]", "etchant_smiles": "[OH2:3].N", "numbered_atoms": "1 is the centre, 2 leaves it, and 3 or an atom like it attacks. Protons on N, O, S and halogens are free to move, so the names are of the starting forms.", "total_charge": 0, "method": {"search": "A learned potential (OrbMol-v2), with a correction for the solvent that we fitted to DFT, searched at random for the complexes, intermediates and saddles, with protons passing directly or by way of the other molecules. It kept only paths on which the named etchant breaks the named bond, though a water may bind the centre too, and which leave the cluster's other bonds whole. So an attack by another of the molecules, on another bond or on a capping group may be faster. Most of that search ran on a quicker network that we taught to copy the potential, which then refined the lowest. All structures are closed shells, so no path by way of radicals, or of the solid's own electrons and holes, was searched.", "structures_and_vibrations": "B3LYP-D4 in PySCF, in a C-PCM continuum of water with SMD's radii (but at least 2 Å for metals), then converged the lowest candidates, followed each saddle downhill to both its ends by relaxations in short steps, and gave the vibrations, by differences of its forces. Its basis is def2-SVP on H to F, and def2-TZVP on heavier atoms without the main groups' f functions, with diffuse functions on N, chalcogens and halogens. Every structure, vibration and energy here is from DFT or beyond. ", "energies": "Final energies are single points by PySCF, in the def2-TZVPD basis with density fitting, in SMD's continuum of water at 25 °C, with SMD18's radii for Br and I and at least 2 Å for each metal. Elements past Kr have def2's scalar-relativistic core potentials, and there is no other relativity, no spin–orbit coupling and no counterpoise correction. The second continuum is C-PCM, with 1.2 times the van der Waals radii (1.32 Å for H, and at least 2.4 Å for metals) and no surface tensions. The values in a vacuum are on the same structures. There most ions with two or more negative charges don't bind their last electrons, which only the basis holds in. CCSD(T) is a composite estimate of its basis limit in a vacuum, with ωB97M-V's solvation energy added: Hartree–Fock in quadruple zeta, MP2's correlation extrapolated from triple and quadruple zeta (both by PySCF), and Psi4's DLPNO-CCSD(T) less its local MP2 in triple zeta, with its normal cut-offs, but for a tight one on pairs and looser ones on triples. The bases are jun-cc-pV(n+d)Z for H, B to F and Al to Cl, cc-pwCVnZ for the d block, and aug-cc-pwCVnZ less its highest diffuse shell for the heavier p block, with core potentials from Cu on. The d block's outer cores and the heavier p block's d shells are correlated, and other cores are frozen. On 14 small reactions of ours, the local approximation was 0.014 eV (0.6% of their mean size) from canonical CCSD(T) on average, and at most 0.04 eV (3%), and bound every complex a little too weakly.", "charges_and_bond_orders": "Charges, Wiberg's bond orders (both in intrinsic atomic orbitals) and frontier levels are ωB97M-V's in SMD. Atoms are numbered by their lines in that point's own structure, and angles are in degrees.", "free_energies": "A free energy adds to each method's energy the zero-point and thermal terms of a rigid rotor and harmonic oscillator, with Grimme's free-rotor entropy for soft modes, at 1 mol/L. Each state is the lowest arrangement that was found for it, with no symmetry number or entropy of conformers, so values are for one bond. Changes of conformer and of hydrogen bonds, the moves of protons away from an intermediate's centre or within the reactants' and products' complexes, and a metal's uptake of water are all taken to be fast.", "barriers_and_rates": "The barrier is the largest rise in free energy along the path, from the separate reactants, their complex, or any intermediate that is reached before that rise's top. B3LYP-D4, with estimated thermal terms, judges which minima off the path are so reached. But where such a minimum seemed deep enough to raise the barrier, and its way in lay within about 30 kJ/mol of that top, ωB97M-V at 25 °C settles it for all methods. Every method's barrier is along the path that is lowest by ωB97M-V, which needn't be its own lowest. Rates are Eyring's, with no tunnelling or recrossing. The continuum is that of pure water at 25 °C at every temperature, which is a rough stand-in for a hot or concentrated bath, and its own entropy is counted in the energy. Bringing molecules together costs a gas's entropy here, so a barrier from the separate reactants probably grows too fast with temperature, by roughly 15 kJ/mol in 100 K, and these rates give no reliable activation energy."}, "known_errors": "These calculations missed their check against measurements, in every method. On 31 measured rates of molecules in water, ωB97M-V's barriers are 13 kJ/mol (17%) off on average, which is over a hundredfold in rate. It orders 49 of 53 clearly different pairs of molecules' rates rightly, but its differences are about as far off as the measured ones are large. Against 19 etch rates of Si, Ge and their compounds, each taken as one site's barrier, it's 27 kJ/mol (30%) off, and orders only 16 of 21 clear pairs rightly, so it doesn't predict selectivities. Its 22 activation energies are 30 kJ/mol (51%) too low on average. No molecule tested an oxidation, fluoride's attack on Si, or any bond of Si or Ge but Si–O, and nothing tested HfO₂, ZrO₂, a low-k film or any III–V compound but AlN. For bonds of Ge, ωB97M-V rightly makes SiGe slower than Si in TMAH, but with a barrier 40 kJ/mol (46%) too high. That of Ge in H₂O₂ is 57 (83%) too high, which wrongly makes it slower than Si there, though it really etches far faster. Water's own path also runs in such a bath, so a barrier above water's doesn't mean that this etchant slows the step. In our own tests, three new searches in place of the one, with an earlier and less thorough way of following them up, moved 102 barriers by 4 kJ/mol (6%) on average, 13 of them by over 10, and by at most 26. Converging and vibrating the structures again in a triple-zeta basis on every atom moved 21 smaller cases' barriers by 1.2 kJ/mol (1.4%) on average, and by at most 4. The forces leave out the grid's response. Adding it, on a finer grid, moved 34 structures' free energies by 0.3 kJ/mol on average (0.4% of a typical barrier), and by at most 3.", "separate_reactants": {"about": "The zero of every level is the cluster alone at 1 mol/L, and the etchant together with its waters at 1 mol/L, each in the continuum.", "cluster": {"centre": "Si2", "centre's_charge": 0.28, "centre's_neighbours": [{"atoms": "Si2–Ge3", "group": "GeH₃, which leaves", "length_ang": 2.39, "bond_order": 1.0, "charge": 0.23}, {"atoms": "Si2–Ge1", "group": "GeH₃", "length_ang": 2.391, "bond_order": 1.0, "charge": 0.23, "angle_from_the_leaving_atom": 111}, {"atoms": "Si2–H7", "group": "H", "length_ang": 1.488, "bond_order": 0.96, "charge": -0.12, "angle_from_the_leaving_atom": 110}, {"atoms": "Si2–H8", "group": "H", "length_ang": 1.488, "bond_order": 0.96, "charge": -0.12, "angle_from_the_leaving_atom": 109}], "highest_filled_eV": -9.557, "lowest_empty_eV": 1.316}, "etchant_with_its_waters": {"molecules": "NH₃ + 4 H₂O", "highest_filled_eV": -10.638, "imaginary_modes_counted_as_real_per_cm": ["34i"]}}, "mechanism": "direct: no adduct of the new group was found to lie on the path", "lowest_path_found": [{"point": "the reactants' complex", "molecules": "Ge₂SiH₈ + NH₃ + 4 H₂O", "free_energy_at_25_C_kJ_per_mol": {"ωB97M-V": 28.7, "PBE0-D3(BJ)": 27.2, "r²SCAN-D4": 29.1, "LC-ωPBE-D3(BJ)": 26.8, "ωB97M-V in C-PCM": 42.3}, "energy_without_thermal_terms_by_ωB97M-V_kJ_per_mol": -26.9, "centre": "Si2", "centre's_charge": 0.27, "centre's_neighbours": [{"atoms": "Si2–Ge3", "group": "GeH₃, which leaves", "length_ang": 2.391, "bond_order": 1.0, "charge": 0.23}, {"atoms": "Si2–Ge1", "group": "GeH₃", "length_ang": 2.39, "bond_order": 1.0, "charge": 0.23, "angle_from_the_leaving_atom": 110}, {"atoms": "Si2–H12", "group": "H", "length_ang": 1.488, "bond_order": 0.96, "charge": -0.11, "angle_from_the_leaving_atom": 109}, {"atoms": "Si2–H13", "group": "H", "length_ang": 1.485, "bond_order": 0.96, "charge": -0.12, "angle_from_the_leaving_atom": 110}], "imaginary_modes_counted_as_real_per_cm": ["16i"]}, {"point": "saddle 1", "what": "Between the two ends of its descents, Si2–O8 forms, Si2–Ge3 breaks and H27 moves from O8 to N5.", "unstable_mode_per_cm": "779i", "that_mode_mostly_changes": ["N5–H27", "O8–H27"], "free_energy_at_25_C_kJ_per_mol": {"ωB97M-V": 78.0, "PBE0-D3(BJ)": 74.2, "r²SCAN-D4": 71.6, "LC-ωPBE-D3(BJ)": 80.8, "ωB97M-V in C-PCM": 78.3}, "energy_without_thermal_terms_by_ωB97M-V_kJ_per_mol": 36.1, "centre": "Si2", "centre's_charge": 0.56, "centre's_neighbours": [{"atoms": "Si2–Ge3", "group": "GeH₃, which leaves", "length_ang": 2.559, "bond_order": 0.73, "charge": 0.0}, {"atoms": "Si2–Ge1", "group": "GeH₃", "length_ang": 2.394, "bond_order": 0.96, "charge": 0.18, "angle_from_the_leaving_atom": 92}, {"atoms": "Si2–O8", "group": "OH₂", "length_ang": 1.946, "bond_order": 0.34, "charge": -0.82, "hydrogen_bonds_accepted": 0, "angle_from_the_leaving_atom": 178}, {"atoms": "Si2–H12", "group": "H", "length_ang": 1.487, "bond_order": 0.91, "charge": -0.16, "angle_from_the_leaving_atom": 91}, {"atoms": "Si2–H13", "group": "H", "length_ang": 1.488, "bond_order": 0.9, "charge": -0.17, "angle_from_the_leaving_atom": 89}], "other_changing_bonds": [{"atoms": "N5–H27", "length_ang": 1.338, "bond_order": 0.4}, {"atoms": "O8–H27", "length_ang": 1.176, "bond_order": 0.47}], "other_imaginary_modes_counted_as_real_per_cm": ["34i"]}, {"point": "intermediate 1", "what": "an intermediate with the bond broken and a new group on the centre", "molecules": "GeSiH₆O + GeH₃⁻ + NH₄⁺ + 3 H₂O", "free_energy_at_25_C_kJ_per_mol": {"ωB97M-V": 47.2, "PBE0-D3(BJ)": 49.7, "r²SCAN-D4": 45.6, "LC-ωPBE-D3(BJ)": 63.5, "ωB97M-V in C-PCM": 51.0}, "energy_without_thermal_terms_by_ωB97M-V_kJ_per_mol": -10.4, "centre": "Si2", "centre's_charge": 0.88, "centre's_neighbours": [{"atoms": "Si2–Ge3", "group": "GeH₃, which leaves", "length_ang": 4.166, "bond_order": 0, "charge": -0.37}, {"atoms": "Si2–Ge1", "group": "GeH₃", "length_ang": 2.394, "bond_order": 0.96, "charge": 0.16, "angle_from_the_leaving_atom": 71}, {"atoms": "Si2–O7", "group": "OH", "length_ang": 1.668, "bond_order": 0.74, "charge": -0.89, "hydrogen_bonds_accepted": 1, "angle_from_the_leaving_atom": 48}, {"atoms": "Si2–H12", "group": "H", "length_ang": 1.484, "bond_order": 0.93, "charge": -0.16, "angle_from_the_leaving_atom": 145}, {"atoms": "Si2–H13", "group": "H", "length_ang": 1.488, "bond_order": 0.91, "charge": -0.17, "angle_from_the_leaving_atom": 104}], "imaginary_modes_counted_as_real_per_cm": ["38i", "10i"]}, {"point": "saddle 2", "what": "Between the two ends of its descents, H17 moves from O4 to Ge3.", "unstable_mode_per_cm": "1321i", "that_mode_mostly_changes": ["O4–H17", "Ge3–H17"], "free_energy_at_25_C_kJ_per_mol": {"ωB97M-V": 58.5, "PBE0-D3(BJ)": 54.4, "r²SCAN-D4": 41.0, "LC-ωPBE-D3(BJ)": 67.9, "ωB97M-V in C-PCM": 60.8}, "energy_without_thermal_terms_by_ωB97M-V_kJ_per_mol": 12.3, "centre": "Si2", "centre's_charge": 0.89, "centre's_neighbours": [{"atoms": "Si2–Ge3", "group": "GeH₃, which leaves", "length_ang": 4.165, "bond_order": 0, "charge": -0.11}, {"atoms": "Si2–Ge1", "group": "GeH₃", "length_ang": 2.394, "bond_order": 0.95, "charge": 0.16, "angle_from_the_leaving_atom": 127}, {"atoms": "Si2–O4", "group": "OH", "length_ang": 1.642, "bond_order": 0.81, "charge": -0.94, "hydrogen_bonds_accepted": 2, "angle_from_the_leaving_atom": 40}, {"atoms": "Si2–H12", "group": "H", "length_ang": 1.492, "bond_order": 0.91, "charge": -0.18, "angle_from_the_leaving_atom": 70}, {"atoms": "Si2–H13", "group": "H", "length_ang": 1.492, "bond_order": 0.9, "charge": -0.18, "angle_from_the_leaving_atom": 122}], "other_changing_bonds": [{"atoms": "Ge3–H17", "length_ang": 1.839, "bond_order": 0.56}, {"atoms": "O4–H17", "length_ang": 1.253, "bond_order": 0.37}]}, {"point": "the products' complex", "molecules": "GeSiH₅O⁻ + GeH₄ + NH₄⁺ + 3 H₂O", "free_energy_at_25_C_kJ_per_mol": {"ωB97M-V": -27.6, "PBE0-D3(BJ)": -18.5, "r²SCAN-D4": -30.8, "LC-ωPBE-D3(BJ)": -26.6, "ωB97M-V in C-PCM": -20.4}, "energy_without_thermal_terms_by_ωB97M-V_kJ_per_mol": -74.1, "centre": "Si2", "centre's_charge": 0.9, "centre's_neighbours": [{"atoms": "Si2–Ge3", "group": "GeH₄, which leaves", "length_ang": 4.532, "bond_order": 0, "charge": 0.38}, {"atoms": "Si2–Ge1", "group": "GeH₃", "length_ang": 2.403, "bond_order": 0.93, "charge": 0.13}, {"atoms": "Si2–O6", "group": "O", "length_ang": 1.616, "bond_order": 0.89, "charge": -1.03, "hydrogen_bonds_accepted": 3}, {"atoms": "Si2–H12", "group": "H", "length_ang": 1.497, "bond_order": 0.89, "charge": -0.19}, {"atoms": "Si2–H13", "group": "H", "length_ang": 1.496, "bond_order": 0.88, "charge": -0.2}]}], "barrier": {"at_25_C_kJ_per_mol": {"ωB97M-V": 78.0, "PBE0-D3(BJ)": 74.2, "r²SCAN-D4": 71.6, "LC-ωPBE-D3(BJ)": 80.8, "ωB97M-V in C-PCM": 78.3}, "range_over_the_methods_kJ_per_mol": 9.2, "that_range_as_percent_of_ωB97M-V's_barrier": 12, "by_ωB97M-V_it_runs": "from the separate reactants to saddle 1", "its_parts_by_ωB97M-V_kJ_per_mol": {"energy_in_a_vacuum": 31.4, "the_continuum": 4.6, "zero_point_energy": -6.9, "thermal_enthalpy": 3.6, "minus_T_times_entropy": 45.2}, "the_same_rise_by_the_structures'_B3LYP-D4_kJ_per_mol": 90.9}, "rates": [{"celsius": 25, "barrier_by_ωB97M-V_kJ_per_mol": 78.0, "log10_of_the_rate_per_second_with_1_mol_per_L_of_etchant": {"ωB97M-V": -0.9, "PBE0-D3(BJ)": -0.2, "r²SCAN-D4": 0.3, "LC-ωPBE-D3(BJ)": -1.4, "ωB97M-V in C-PCM": -0.9}, "log10_of_the_dilute_rate_constant_from_the_separate_reactants_by_ωB97M-V_L_per_mol_s": -0.9}, {"celsius": 80, "barrier_by_ωB97M-V_kJ_per_mol": 87.0, "log10_of_the_rate_per_second_with_1_mol_per_L_of_etchant": {"ωB97M-V": 0.0, "PBE0-D3(BJ)": 0.6, "r²SCAN-D4": 1.0, "LC-ωPBE-D3(BJ)": -0.4, "ωB97M-V in C-PCM": 0.0}}], "another_path": {"mechanism": "associative: the centre takes a new group, and the bond breaks afterwards", "points": ["the reactants' complex", {"point": "saddle 3", "what": "Between the two ends of its descents, Si2–O8 forms and H21 moves from O8 to N5.", "unstable_mode_per_cm": "129i", "that_mode_mostly_changes": ["Si2–O8"], "free_energy_at_25_C_kJ_per_mol": {"ωB97M-V": 82.4, "PBE0-D3(BJ)": 77.7, "r²SCAN-D4": 74.4, "LC-ωPBE-D3(BJ)": 80.7, "ωB97M-V in C-PCM": 79.8}, "energy_without_thermal_terms_by_ωB97M-V_kJ_per_mol": 20.2, "centre": "Si2", "centre's_charge": 0.38, "centre's_neighbours": [{"atoms": "Si2–Ge3", "group": "GeH₃, which leaves", "length_ang": 2.391, "bond_order": 0.98, "charge": 0.21}, {"atoms": "Si2–Ge1", "group": "GeH₃", "length_ang": 2.39, "bond_order": 0.97, "charge": 0.21, "angle_from_the_leaving_atom": 117}, {"atoms": "Si2–O8", "group": "OH", "length_ang": 2.249, "bond_order": 0.19, "charge": -0.89, "hydrogen_bonds_accepted": 2, "angle_from_the_leaving_atom": 85}, {"atoms": "Si2–H12", "group": "H", "length_ang": 1.536, "bond_order": 0.83, "charge": -0.24, "angle_from_the_leaving_atom": 96}, {"atoms": "Si2–H13", "group": "H", "length_ang": 1.487, "bond_order": 0.93, "charge": -0.14, "angle_from_the_leaving_atom": 120}], "other_changing_bonds": [{"atoms": "N5–H21", "length_ang": 1.098, "bond_order": 0.67}, {"atoms": "O8–H21", "length_ang": 1.527, "bond_order": 0.2}]}, {"point": "intermediate 2", "what": "an adduct", "molecules": "Ge₂SiH₉O⁻ + NH₄⁺ + 3 H₂O", "free_energy_at_25_C_kJ_per_mol": {"ωB97M-V": 63.3, "PBE0-D3(BJ)": 60.5, "r²SCAN-D4": 57.1, "LC-ωPBE-D3(BJ)": 70.6, "ωB97M-V in C-PCM": 58.9}, "energy_without_thermal_terms_by_ωB97M-V_kJ_per_mol": 3.2, "centre": "Si2", "centre's_charge": 0.63, "centre's_neighbours": [{"atoms": "Si2–Ge3", "group": "GeH₃, which leaves", "length_ang": 2.646, "bond_order": 0.64, "charge": -0.07}, {"atoms": "Si2–Ge1", "group": "GeH₃", "length_ang": 2.393, "bond_order": 0.95, "charge": 0.16, "angle_from_the_leaving_atom": 88}, {"atoms": "Si2–O4", "group": "OH", "length_ang": 1.835, "bond_order": 0.43, "charge": -0.87, "hydrogen_bonds_accepted": 2, "angle_from_the_leaving_atom": 179}, {"atoms": "Si2–H12", "group": "H", "length_ang": 1.49, "bond_order": 0.9, "charge": -0.17, "angle_from_the_leaving_atom": 86}, {"atoms": "Si2–H13", "group": "H", "length_ang": 1.491, "bond_order": 0.9, "charge": -0.18, "angle_from_the_leaving_atom": 85}]}, {"point": "held point 1", "what": "No lower saddle was found for this part, in which Si2–Ge3 breaks. In its place this is the structure relaxed with Si2–Ge3 held apart, from which DFT falls to the bonded side when it's let go.", "force_left_on_that_bond_eV_per_ang": 0.11, "free_energy_at_25_C_kJ_per_mol": {"ωB97M-V": 67.7, "PBE0-D3(BJ)": 77.6, "r²SCAN-D4": 73.4, "LC-ωPBE-D3(BJ)": 86.6, "ωB97M-V in C-PCM": 75.5}, "energy_without_thermal_terms_by_ωB97M-V_kJ_per_mol": 13.1, "centre": "Si2", "centre's_charge": 0.84, "centre's_neighbours": [{"atoms": "Si2–Ge3", "group": "GeH₃, which leaves", "length_ang": 3.906, "bond_order": 0.08, "charge": -0.45}, {"atoms": "Si2–Ge1", "group": "GeH₃", "length_ang": 2.387, "bond_order": 0.98, "charge": 0.19, "angle_from_the_leaving_atom": 71}, {"atoms": "Si2–O4", "group": "OH", "length_ang": 1.7, "bond_order": 0.68, "charge": -0.85, "hydrogen_bonds_accepted": 2, "angle_from_the_leaving_atom": 176}, {"atoms": "Si2–H12", "group": "H", "length_ang": 1.483, "bond_order": 0.92, "charge": -0.15, "angle_from_the_leaving_atom": 75}, {"atoms": "Si2–H13", "group": "H", "length_ang": 1.482, "bond_order": 0.92, "charge": -0.16, "angle_from_the_leaving_atom": 74}]}, "intermediate 1", "saddle 2", "the products' complex"], "barrier_at_25_C_kJ_per_mol": {"ωB97M-V": 82.4, "PBE0-D3(BJ)": 77.7, "r²SCAN-D4": 74.4, "LC-ωPBE-D3(BJ)": 86.6, "ωB97M-V in C-PCM": 79.8}}, "net_reaction": {"about": "That bond's reaction with the neutral reagent, between separate molecules in the continuum with no explicit water, each at 1 mol/L but for water, which is pure. Against eight measured equilibria, ωB97M-V's net reactions are 28 kJ/mol (109%) too favourable for the four in which HF replaces a borate's OH, and 6 (47%) off on average for the rest.", "smiles": "O + [GeH3][SiH2][GeH3] >> O[SiH2][GeH3] + [GeH4]", "free_energy_at_25_C_kJ_per_mol": {"ωB97M-V": -59.7, "PBE0-D3(BJ)": -43.1, "r²SCAN-D4": -55.2, "LC-ωPBE-D3(BJ)": -50.8, "CCSD(T)": -54.7, "ωB97M-V in C-PCM": -63.8}, "energy_without_thermal_terms_by_ωB97M-V_kJ_per_mol": -42.2}, "starts_in_the_search": 9996, "series": ["Si–GeH₃, with H or GeH₃ on the centre, in which what changes is the number of GeH₃ groups on the centre", "Si(GeH₃)–GeH₃, with H or OH on the centre, in which what changes is the number of OH groups on the centre", "Si(GeH₃)–GeH₃, with H or F on the centre, in which what changes is the number of F groups on the centre", "MH₂ with two M′H₃ groups, one of which leaves, in which what changes is the elements M and M′", "SiH₂(GeH₃)–GeH₃ with each etchant"], "structures_ang": {"the separate cluster": ["Ge -1.961 -0.333 0.190", "Si 0.163 0.576 0.803", "Ge 1.845 -0.081 -0.761", "H -2.370 0.162 -1.212", "H -1.897 -1.874 0.157", "H -3.062 0.081 1.189", "H 0.534 0.108 2.167", "H 0.075 2.062 0.844", "H 1.973 -1.617 -0.805", "H 3.225 0.506 -0.394", "H 1.476 0.410 -2.177"], "the reactants' complex": ["Ge -1.694 -1.957 1.005", "Si 0.565 -1.243 1.318", "Ge 2.018 -2.559 -0.050", "O -0.213 -0.092 -2.253", "N -1.890 1.860 1.865", "O 1.457 2.925 -0.816", "O 2.435 0.617 -2.135", "O -1.188 1.975 -0.747", "H -1.802 -3.478 1.250", "H -2.156 -1.677 -0.440", "H -2.670 -1.251 1.969", "H 0.947 -1.413 2.746", "H 0.705 0.195 0.976", "H 3.391 -1.875 -0.236", "H 1.404 -2.779 -1.447", "H 2.253 -3.943 0.592", "H -0.633 0.590 -1.672", "H -0.543 -0.943 -1.930", "H -1.049 1.819 2.445", "H -2.425 2.673 2.179", "H -2.444 1.032 2.098", "H 1.895 2.161 -1.250", "H 0.511 2.658 -0.781", "H 2.940 0.034 -1.550", "H 1.523 0.234 -2.159", "H -1.483 1.925 0.224", "H -1.856 2.511 -1.200"], "saddle 1": ["Ge 1.107 0.958 1.676", "Si 0.726 0.764 -0.680", "Ge -0.418 3.052 -0.752", "O -3.121 0.685 0.595", "N 0.325 -2.741 0.582", "O 2.091 -1.885 -3.265", "O -1.827 -1.268 2.080", "O 1.596 -0.977 -0.679", "H 1.513 -0.351 2.400", "H -0.142 1.512 2.400", "H 2.241 1.981 1.933", "H 1.756 1.217 -1.652", "H -0.524 0.147 -1.199", "H -1.823 3.118 -0.037", "H 0.285 4.306 -0.121", "H -0.791 3.587 -2.182", "H -3.923 0.991 1.046", "H -2.623 1.500 0.403", "H 0.912 -3.227 1.264", "H -0.083 -3.449 -0.033", "H -0.444 -2.282 1.095", "H 2.690 -1.279 -3.728", "H 1.279 -1.873 -3.797", "H -1.340 -0.813 2.784", "H -2.253 -0.543 1.567", "H 1.773 -1.306 -1.592", "H 1.016 -1.824 -0.106"], "intermediate 1": ["Ge -1.943 -1.508 -0.095", "Si -0.655 -1.662 1.917", "Ge 1.827 -2.273 -1.372", "O 1.393 1.360 1.385", "N 1.024 1.490 -1.423", "O -1.185 2.363 1.503", "O 0.954 -1.313 1.650", "O -1.627 2.479 -1.200", "H -1.440 -0.365 -0.995", "H -1.883 -2.817 -0.910", "H -3.427 -1.235 0.239", "H -1.124 -0.667 2.913", "H -0.806 -3.018 2.510", "H 1.365 -1.182 -2.457", "H 3.287 -2.467 -1.992", "H 1.171 -3.502 -2.152", "H 2.120 1.707 1.923", "H -0.265 2.009 1.543", "H 1.087 0.531 -1.801", "H 1.305 1.480 -0.418", "H 0.039 1.840 -1.481", "H -2.232 1.763 -1.450", "H -1.722 1.723 1.995", "H 1.319 -1.660 0.769", "H 1.344 0.389 1.571", "H 1.648 2.104 -1.957", "H -1.574 2.429 -0.213"], "saddle 2": ["Ge -3.221 -1.871 1.576", "Si -2.542 -0.806 -0.458", "Ge -0.055 2.509 -0.875", "O -0.950 -0.411 -0.400", "N 3.016 0.288 -1.021", "O 0.416 -0.885 1.880", "O 1.072 -1.617 -1.682", "O 2.315 1.052 1.597", "H -2.488 -3.215 1.791", "H -4.739 -2.169 1.602", "H -2.905 -0.982 2.801", "H -3.368 0.421 -0.654", "H -2.837 -1.718 -1.601", "H 0.569 3.237 0.381", "H -1.045 3.628 -1.372", "H 1.125 2.707 -1.903", "H -0.633 0.783 -0.608", "H 2.320 -0.441 -1.319", "H 3.968 -0.089 -1.079", "H 2.938 1.103 -1.639", "H 2.807 0.586 -0.035", "H -0.118 -0.729 1.056", "H -0.214 -0.771 2.608", "H 0.269 -1.214 -1.252", "H 0.863 -1.653 -2.627", "H 1.827 1.881 1.458", "H 1.610 0.377 1.774"], "the products' complex": ["Ge 3.114 0.062 -0.166", "Si 1.567 -1.073 1.281", "Ge -0.095 -1.018 -2.935", "O -0.558 1.049 3.583", "N -0.468 1.702 -0.248", "O 0.162 -0.285 1.401", "O -2.152 -1.389 0.788", "O -2.945 0.501 -1.014", "H 3.467 1.474 0.365", "H 2.559 0.266 -1.596", "H 4.454 -0.700 -0.316", "H 2.253 -1.217 2.604", "H 1.408 -2.465 0.755", "H -0.111 -1.393 -1.448", "H -0.025 0.511 -3.080", "H 1.133 -1.651 -3.613", "H -0.246 0.547 2.775", "H 0.202 1.586 3.849", "H -0.521 2.601 0.239", "H 0.192 1.779 -1.028", "H -1.407 1.439 -0.614", "H -1.376 -1.539 -3.613", "H -2.764 -0.213 -0.348", "H -1.261 -1.006 1.058", "H -0.153 0.924 0.427", "H -3.758 0.931 -0.711", "H -2.672 -1.425 1.605"], "saddle 3": ["Ge -1.091 0.665 -3.252", "Si -0.972 -1.295 -1.890", "Ge 1.104 -1.750 -0.796", "O 1.917 1.632 2.444", "N 0.509 2.072 -0.005", "O -1.286 -1.255 1.956", "O 1.067 -0.843 3.214", "O -1.289 0.172 -0.215", "H -1.085 0.370 -4.776", "H 0.106 1.611 -2.990", "H -2.364 1.499 -2.969", "H -0.781 -2.333 -3.006", "H -2.232 -1.854 -1.334", "H 1.016 -3.015 0.095", "H 1.655 -0.620 0.100", "H 2.198 -2.053 -1.853", "H 0.082 3.003 -0.036", "H 1.691 2.259 3.147", "H 1.025 1.958 0.894", "H 1.167 1.993 -0.786", "H -0.264 1.298 -0.099", "H -1.369 -2.175 1.665", "H 0.196 -1.019 2.764", "H 0.880 -0.910 4.162", "H 1.603 0.750 2.774", "H -2.178 0.546 -0.307", "H -1.304 -0.702 1.100"], "intermediate 2": ["Ge -1.019 -1.306 0.041", "Si -1.889 0.922 0.099", "Ge -4.267 -0.103 0.642", "O -0.248 1.666 -0.247", "N 2.964 -1.047 0.966", "O 3.226 -0.665 -1.796", "O 1.050 0.824 -2.454", "O 1.467 1.156 1.770", "H -1.119 -1.948 1.447", "H -1.878 -2.194 -0.892", "H 0.450 -1.483 -0.419", "H -2.534 1.520 -1.104", "H -2.043 1.646 1.394", "H -5.015 -1.018 -0.406", "H -4.486 -0.959 1.951", "H -5.373 1.005 0.864", "H 2.484 -1.928 1.176", "H -0.285 2.634 -0.310", "H 3.085 -0.954 -0.074", "H 3.881 -1.048 1.425", "H 2.388 -0.240 1.319", "H 2.435 -0.124 -2.061", "H 3.151 -1.487 -2.304", "H 1.268 1.620 -2.961", "H 0.570 1.153 -1.644", "H 0.830 1.359 1.030", "H 0.908 1.001 2.547"], "held point 1": ["Ge -1.037 -1.117 0.023", "Si -1.620 1.192 0.188", "Ge -4.532 -0.973 1.635", "O -0.287 2.027 -0.454", "N 2.786 -0.926 0.746", "O 2.969 -0.906 -2.046", "O 1.211 1.103 -2.638", "O 1.997 1.732 1.149", "H -2.167 -1.949 -0.609", "H 0.215 -1.270 -0.868", "H -0.705 -1.706 1.407", "H -2.814 1.554 -0.614", "H -1.802 1.653 1.585", "H -4.015 -2.394 2.178", "H -5.846 -0.979 2.564", "H -5.292 -1.620 0.375", "H 3.688 -1.122 1.190", "H -0.390 2.983 -0.597", "H 2.476 0.049 0.980", "H 2.090 -1.598 1.086", "H 2.873 -1.006 -0.298", "H 2.329 -0.187 -2.283", "H 2.613 -1.705 -2.464", "H 1.650 1.891 -2.995", "H 0.693 1.427 -1.868", "H 1.208 1.881 0.583", "H 1.710 1.966 2.045"]}, "run_times": ["search by a learned potential (OrbMol-v2) plus a model of solvation (27 atoms): 971 s on 32 vCPUs (AMD EPYC).", "convergence of saddles, with the descents to their ends, by B3LYP-D4 in C-PCM water, in PySCF, 4 runs (27 atoms): 617 to 884 s each on 8 vCPUs (AMD EPYC, Intel Xeon).", "relaxation of the lowest candidates by B3LYP-D4 in C-PCM water, in PySCF, 4 runs (27 atoms): 374 to 538 s each on 8 vCPUs (AMD EPYC, Intel Xeon).", "vibrations by B3LYP-D4 in C-PCM water, in PySCF, 8 runs (27 atoms): 780 to 1,167 s each on 16 vCPUs (AMD EPYC, Intel Xeon).", "search by a learned potential (OrbMol-v2) plus a model of solvation, 2 runs (11 to 16 atoms): 15 to 433 s each on 16 vCPUs (AMD EPYC, Intel Xeon).", "relaxation of the lowest candidates by B3LYP-D4 in C-PCM water, in PySCF, 5 runs (3 to 16 atoms): 17 to 155 s each on 4 vCPUs (AMD EPYC).", "vibrations by B3LYP-D4 in C-PCM water, in PySCF, 5 runs (3 to 16 atoms): 7 to 267 s each on 4 vCPUs (AMD EPYC).", "search by a learned potential (OrbMol-v2) plus a model of solvation, 3 runs (3 to 9 atoms): 10 to 30 s each on 4 vCPUs (AMD EPYC).", "def2-TZVPD single points in PySCF, in four functionals in SMD water, and in ωB97M-V also in C-PCM and a vacuum, 13 runs (3 to 27 atoms): 18 to 1,083 s each on 4 vCPUs (AMD EPYC, Intel Xeon)."]}